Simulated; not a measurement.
{"formula": "PtC8H12S4", "space_group": "P-1", "property": "band gap under pressure", "method": {"name": "r²SCAN+rVV10, from cells of slightly less and more volume with the shape and atoms relaxed, at 0 K", "program": "dft", "known_error": "In our tests of r²SCAN on nine mostly stiff crystals without moments, the gap's dE/d ln V was on average 1.0 eV from the measured one and its dE/dP 7 meV per GPa, though a soft crystal's error per GPa can be many times that."}, "notes": ["The slopes leave out spin–orbit coupling, which can change them."], "caution": "The crystal's structure or ground state is in some doubt; see the notes after the results.", "values": {"gap_slope_with_pressure_meV_per_GPa": null, "gap_slope_with_log_volume_eV": null, "least_direct_gap_slope_with_log_volume_eV": null, "hydrostatic_bulk_modulus_GPa": null}, "structure": {"cell": {"a": 6.905, "b": 7.147, "c": 7.448, "alpha": 61.9, "beta": 62.47, "gamma": 88.5}, "sites": [["Pt", "1a", 0, 0, 0], ["C", "2i", 0.159, 0.7505, 0.7191], ["C", "2i", 0.1665, 0.6479, 0.5823], ["C", "2i", 0.3227, 0.7501, 0.7778], ["C", "2i", 0.4861, 0.3525, 0.2942], ["H", "2i", 0.0221, 0.6574, 0.5576], ["H", "2i", 0.1684, 0.4754, 0.674], ["H", "2i", 0.3197, 0.7305, 0.4072], ["H", "2i", 0.376, 0.3409, 0.2304], ["H", "2i", 0.3855, 0.2716, 0.4875], ["H", "2i", 0.4506, 0.4747, 0.7758], ["S", "2i", 0.0566, 0.1303, 0.1992], ["S", "2i", 0.3107, 0.8665, 0.9354]], "relaxed_in": "r²SCAN+rVV10", "starting_structure": "a measured one from the Crystallography Open Database"}, "ground_state": {"method": "r²SCAN+rVV10", "program": "dft", "energy_above_hull_meV_per_atom": 89, "band_gap_eV": 0.45, "band_gap_with_spin_orbit_eV": 0.46, "magnetic_order": "none"}, "notes_on_the_results": {"notes": ["Under pressure the cell's shape doesn't follow smoothly, so the numbers that follow may be far off, and don't count as results. With 2% less and more volume (steps of 0.02 in ln V), and the shape and atoms relaxed, the pressure changes by +0.24 and −0.21 GPa, which is a bulk modulus of 11.4 GPa. Each 1% of volume changes a by 0.39%, b by 0.46% and c by 0.32%, and the angles too. The r²SCAN+rVV10 gap changes by −25 meV when squeezed and by +26 meV when stretched, so dE/d ln V is 1.27 eV and dE/dP is −112.0 meV per GPa. The gap stays direct, so the least direct gap has nearly the same slope.", "The remaining notes are on the crystal's structure and ground state.", "In r²SCAN+rVV10, a gap as narrow as this crystal's is often half the real one, or less."]}, "run_times": {"this_property": ["r²SCAN+rVV10 relaxation in a fixed cell, 11 runs (25 atoms, 150 k-points): from 9 s (1 step) to 27 s (7 steps) on 16 vCPUs (AMD EPYC), summing to 3.7 min.", "r²SCAN+rVV10 single point with band energies, 3 runs (25 atoms, 100 k-points, bands at 68 k-points): 8 to 9 s each on 16 vCPUs (AMD EPYC), summing to 26 s.", "Together these used 66 vCPU-minutes."]}}